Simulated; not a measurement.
{"formula": "Y6Ge2PSe3", "space_group": "C2/m", "property": "Bader charges", "method": {"name": "r²SCAN, with Bader's analysis of the density", "program": "our DFT code", "known_error": "In our tests on over 100 crystals, our DFT code's and VASP's mean charges of an element differed by 0.01 e in the median, and by about 0.3 e at most, in perchlorates, where our DFT code's match a calculation with all the electrons."}, "notes": ["Sites are numbered by element in the order of the structure's list, and are given only where an element's atoms differ by 0.05 e or more.", "A Bader charge is not an oxidation state: in a salt it's usually smaller, and in an alloy it also counts how the atoms share the space.", "Our own script averages the atoms' charges, and gives any maximum of the density on a bond between two like atoms of a non-metal or metalloid to those atoms.", "Electrons between the atoms, as in an electride, count as an atom's unless the density has a maximum there."], "structure": {"cell": {"a": 17.952, "b": 4.1, "c": 8.236, "beta": 103.63}, "sites": [["Y", "4i", 0.1623, 0, 0.091], ["Y", "4i", 0.1696, 0, 0.5751], ["Y", "4i", 0.4958, 0, 0.7607], ["Ge", "4i", 0.334, 0, 0.6686], ["P", "2a", 0, 0, 0], ["Se", "2c", 0, 0, 0.5], ["Se", "4i", 0.3344, 0, 0.166]], "relaxed_in": "r²SCAN", "starting_structure": "a calculated one from the Alexandria database"}, "values": {"mean_charges_e": {"Y": 1.78, "Ge": -2.1, "P": -1.99, "Se": -1.49}, "charges_of_unlike_sites_e": {"Y1": 1.78, "Y2": 1.75, "Y3": 1.81}, "mean_basin_volumes_Å3": {"Y": 15.9, "Ge": 34.1, "P": 31.7, "Se": 33.1}}, "ground_state": {"method": "r²SCAN", "program": "our DFT code", "energy_above_hull_meV_per_atom": 1, "magnetic_order": "none"}, "run_times": {"this_property": ["Our DFT code, r²SCAN single point with Bader charges (12 atoms, 288 k-points): 19 s on 16 vCPUs (AMD EPYC)."]}}